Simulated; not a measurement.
{"material": "amorphous Si₅₀Mg₂₇Al₂₃ oxide", "nominal_atomic_percent": {"Al": 8.8, "Mg": 10.33, "O": 61.76, "Si": 19.12}, "how_its_cells_were_made": "The learned potential PET-MAD-S 1.6 cooled 6 melts of about 99 atoms (starting temperature 3800 to 4200 K) at 83 to 92 K/ps, with its pressure corrected to DFT's, to 45% of their starting temperature, and then to 300 K in a few ps. VASP, in r²SCAN+rVV10 without spin, then relaxed each glass's atoms and volume at 0 K. Springs kept the hot anions from pairing. So fast a quench leaves more disorder than a real glass has, and the composition may really crystallise or unmix.", "cell": "Number 5 of 6. One cell's values scatter about the glass's.", "atoms_in_the_cell": {"Al": 10, "Mg": 10, "O": 63, "Si": 19}, "structure": {"method": "A learned potential's quench, last relaxed in r²SCAN+rVV10 by our DFT code.", "cubic_cell_side_angstrom": 10.892, "positions_angstrom": {"Al": [[3.98, 3.5, 1.47], [3.82, 9.46, 2.3], [0.01, 2.02, 0.51], [5.95, 7.92, 7.47], [3.96, 0.02, 10.43], [5.35, 5.82, 0.42], [6.82, 10.83, 10.14], [9.32, 2.47, 8.44], [7.03, 7.86, 10.47], [6.32, 7.6, 2.5]], "Mg": [[4.24, 5.47, 6.87], [9.29, 7.89, 8.76], [9.36, 3.42, 5.79], [6.31, 10.44, 4.17], [0.7, 4.97, 7.83], [9.01, 1.15, 2.83], [5.31, 2.83, 9.57], [4.3, 6.23, 3.42], [0.4, 9.77, 2.15], [7.21, 4.86, 4.31]], "O": [[8.82, 7.28, 10.64], [9.82, 8.21, 1.97], [2.04, 10.46, 5.47], [9.09, 1.44, 7.11], [2.12, 9.31, 3.03], [9.14, 7.82, 4.43], [8.71, 4.22, 0.01], [9.52, 5.59, 1.9], [6.73, 6.75, 1.01], [0.37, 6.75, 5.43], [3.22, 3.13, 2.99], [4.86, 7.07, 10.23], [0.45, 6.8, 0.47], [3.63, 3.42, 10.6], [9.5, 1.74, 4.65], [4.3, 9.96, 4.03], [3.73, 2.39, 5.47], [4.25, 7.46, 7.82], [7.19, 7.94, 8.7], [1.2, 8.62, 7.07], [5.81, 1.17, 6.52], [7.31, 9.0, 3.03], [3.79, 10.68, 1.21], [10.21, 1.61, 9.77], [9.68, 10.26, 3.28], [1.8, 2.88, 8.65], [2.22, 5.97, 6.98], [6.11, 4.53, 10.33], [1.19, 3.22, 0.42], [7.78, 10.73, 5.64], [2.41, 0.79, 10.02], [6.26, 6.38, 3.72], [9.34, 5.1, 4.57], [4.77, 3.47, 7.68], [1.78, 5.16, 9.67], [2.32, 7.69, 9.79], [3.92, 4.97, 4.89], [10.15, 3.76, 7.6], [7.58, 4.22, 6.18], [7.66, 2.83, 9.05], [6.53, 9.38, 0.14], [8.86, 6.6, 6.66], [0.01, 6.68, 8.73], [6.2, 6.29, 6.76], [5.39, 0.97, 10.06], [2.8, 7.9, 5.14], [8.3, 0.46, 0.1], [9.93, 9.66, 9.5], [7.03, 1.15, 3.1], [5.5, 2.63, 1.43], [3.54, 1.12, 7.7], [4.31, 5.21, 1.65], [5.7, 3.31, 3.99], [9.83, 2.71, 1.77], [1.04, 0.41, 7.74], [5.92, 9.38, 6.49], [7.93, 5.39, 8.65], [10.79, 0.26, 0.82], [4.11, 9.52, 9.4], [10.35, 10.3, 5.97], [4.59, 7.92, 2.35], [7.67, 3.73, 2.55], [7.25, 10.74, 8.42]], "Si": [[2.12, 3.62, 10.08], [9.67, 6.52, 5.22], [8.92, 8.85, 3.22], [7.62, 5.56, 7.07], [2.83, 9.43, 4.53], [1.11, 6.66, 9.88], [9.8, 6.9, 0.95], [6.43, 2.57, 2.71], [2.17, 1.25, 8.53], [4.05, 3.47, 4.32], [3.85, 7.96, 9.32], [6.68, 10.74, 6.95], [4.51, 2.1, 6.85], [9.73, 0.05, 10.37], [9.25, 0.6, 5.78], [8.97, 4.09, 1.6], [1.68, 7.28, 6.23], [0.92, 10.16, 6.62], [7.6, 4.27, 9.74]]}}, "density": {"method": "The volume that VASP's r²SCAN+rVV10 gave after the learned potential's quench.", "known_error": "It was 4% from the measured density (root mean square) in 45 oxide glasses and dense films.", "g_per_cm3": 2.64}, "thermal_conductivity": {"method": "Calculated by the harmonic theory of Allen and Feldman, in r²SCAN+rVV10 without spin, by our plane-wave PAW DFT code. That relaxed the cell's atoms again at its volume, to 0.003 eV/Å, and found its force constants by perturbation theory, at 500 eV and Γ. They were interpolated to 4×4×4 wavevectors, with the long-ranged forces of the Born charges. A mode's diffusivity sums its couplings to the others by the heat flux, and we gave that sum's delta function a Gaussian's standard deviation of 1.4 meV, which is four spacings of the lower half of the modes. The modes have Bose–Einstein statistics, and the structure is frozen at every temperature. Anharmonicity, the long free paths of sound waves, any electrons' heat and a film's interfaces are left out.", "known_error": "It usually reads low, and it failed its check on films. For about 55 bulk oxide glasses at room temperature, it gave a median 0.8 of the measured value, and 0.65 to 1.1 for eight in ten. About a quarter of those were measured as diffusivities, which we multiplied by our own heat capacities. For 19 oxide and nitride films the median was 0.8 too, but that range was 0.5 to 1.6, and it predicted the changes between one laboratory's films no better than assuming none. In–Zn and In–Ga–Zn oxides read 0.45 to 0.75, and no oxide of Hf or Zr could be checked. Other temperatures are nearly unchecked, and the cold values can be much lower still, as Si₃N₄'s was at 100 K.", "cautions": ["Some of these results are doubtful; see the notes after them."], "at_300_k_w_per_m_k": 1.02, "along_x_y_and_z_at_300_k_w_per_m_k": [0.946, 1.07, 1.04], "by_temperature_w_per_m_k": {"100 K": 0.482, "150 K": 0.692, "200 K": 0.838, "250 K": 0.942, "300 K": 1.02, "400 K": 1.12, "500 K": 1.18, "600 K": 1.22}, "notes_on_the_results": {"cautions": ["In this cell, some interpolated modes away from Γ are imaginary, and are left out.", "In this cell, halving or doubling the Gaussian changes the value at 100 K by 16%."]}}, "dielectric_response": {"method": "Perturbation theory in r²SCAN+rVV10 by our DFT code, on a shifted 2×2×2 mesh, with the ions' part from the harmonic modes at Γ. One soft mode can dominate that part in a cell.", "known_error": "These weren't themselves checked against measurements. In 356 oxide cells both constants were a median 2% above those of a method in VASP, whose static constant erred by about 25% against measured oxides. That one was 1.6 to 1.8 times too high for five of nine films with much La or Zr, and only 0.4 to 0.6 of the four highest measured constants, those of Nb₂O₅, SrTa₂O₆, LaLuO₃ and a bismuth borate.", "electronic_dielectric_constant": 2.46, "static_dielectric_constant": 8.82, "mean_born_charges_e": {"Al": 2.58, "Mg": 2.05, "O": -1.68, "Si": 3.12}}, "run_times": ["r²SCAN+rVV10 relaxation, perturbation theory with a field and Allen–Feldman sums in our DFT code (102 atoms): 407 s on 16 vCPUs (AMD EPYC)."]}